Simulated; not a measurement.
{"material": "amorphous Si₀.₉Mg₀.₁O₁.₉ on Si", "family": "amorphous insulators on silicon, germanium and other cubic channels", "design": {"channel": "Si", "host": "Si", "guest": "Mg", "share": 0.1, "nitrogen": 0}, "what": "one cell of amorphous Si₀.₉Mg₀.₁O₁.₉", "formula": "Mg4O76Si36", "method": "Quenched from the melt with the learned potential PET-MAD, which also gave the vibrations, and relaxed with its cell in r²SCAN (our DFT code). The gap with vibrations is from one snapshot, so its difference from the gap at rest is noisy. A gap is at Γ. It passes over one filled level for every 20 anions, and up to as many empty ones that are spread over fewer than ten atoms. The optical permittivity is from r²SCAN in VASP.", "check_against_measurements": {"summary": "This method failed its check, against internal photoemission from one group on 12 channels and photoemission from seven groups on silicon. Between channels, a change in the insulator's conduction edge over the channel's valence edge was 0.68 eV off (root mean square), where 0.5 was allowed and predicting no change gives 0.70. A change of insulator was 0.69 eV off for electrons, against 0.64, and 0.87 for holes, against 0.92. Without silica, both were about twice as far off as predicting no change. Against internal photoemission, the conduction edges of insulators other than silica lay 0.5 eV too low on silicon, on average, and 0.5 eV too high on germanium. Barriers for holes were 0.7 eV too high on average, and Al₂O₃'s and HfO₂'s on silicon 0.9 to 2.3 eV too high. Nine of the alloy channels weren't compared, SiGe among them. The channel's gap, which the barrier for electrons subtracts, is unchecked, as are the density, the permittivity and the bonds.", "properties": {}}, "caveats": ["By our own rule, a cell is partly crystallised if its cations' strongest Bragg peak is over half a perfect crystal's. Glassy ones have 0.15 to 0.4 of it, and some lie between.", "The hybrid's gaps of these glasses can miss those of real films by about 2 eV either way. Silica's is 9.9 eV against a measured 8.9 (Afanas'ev and Stesmans, 2000)."], "quench_ps": 13.8, "partly_crystallised": false, "density_g_cm3": 2.314, "optical_permittivity_zz": 2.203, "gap_ev": {"r2scan": 5.206, "hse06": 6.31, "dielectric_dependent_pbe0": 9.175, "dielectric_dependent_pbe0_with_vibrations": 9.197}, "cations": {"Mg": {"anions_around": 4.0, "median_bond_angstrom": 1.978}, "Si": {"anions_around": 4.0, "median_bond_angstrom": 1.619}}, "largest_force_left_ev_angstrom": 0.023, "structure_from_learned_potential": {"lattice_angstrom": [[11.887, 0.0, 0.0], [0.0, 11.887, 0.0], [0.0, 0.0, 11.887]], "sites_fractional": [["O", 0.2818, 0.8115, 0.3799], ["O", 0.1293, 0.6716, 0.6848], ["O", 0.5775, 0.4642, 0.5732], ["O", 0.4854, 0.0692, 0.5783], ["Si", 0.4429, 0.7093, 0.8515], ["Si", 0.8599, 0.0449, 0.1049], ["Si", 0.8349, 0.3855, 0.3818], ["Si", 0.1528, 0.5383, 0.1955], ["O", 0.6819, 0.3321, 0.074], ["O", 0.0676, 0.5424, 0.5152], ["O", 0.2552, 0.1344, 0.8886], ["Si", 0.5651, 0.9236, 0.8626], ["O", 0.7957, 0.8605, 0.6653], ["O", 0.0591, 0.4654, 0.7234], ["Si", 0.0832, 0.3307, 0.7395], ["Si", 0.1749, 0.0226, 0.8819], ["Si", 0.7854, 0.6039, 0.7086], ["O", 0.0659, 0.5651, 0.0927], ["O", 0.9068, 0.6101, 0.6471], ["Si", 0.476, 0.9495, 0.6379], ["O", 0.8376, 0.8379, 0.277], ["Si", 0.9789, 0.178, 0.2978], ["O", 0.5504, 0.7894, 0.8464], ["Si", 0.5371, 0.5069, 0.9204], ["O", 0.1305, 0.9023, 0.2278], ["O", 0.5681, 0.2559, 0.4955], ["Si", 0.3388, 0.1388, 0.3434], ["O", 0.9229, 0.2843, 0.3568], ["O", 0.8739, 0.3739, 0.0849], ["O", 0.0237, 0.1014, 0.3994], ["O", 0.1652, 0.9864, 0.0157], ["O", 0.0044, 0.6681, 0.8964], ["O", 0.8319, 0.7074, 0.0247], ["Si", 0.985, 0.1056, 0.7251], ["O", 0.4181, 0.2667, 0.6603], ["O", 0.9551, 0.7104, 0.426], ["O", 0.2271, 0.2833, 0.0524], ["O", 0.6908, 0.9612, 0.8324], ["O", 0.0553, 0.0747, 0.836], ["Si", 0.0909, 0.908, 0.0968], ["Si", 0.6248, 0.9022, 0.1038], ["Si", 0.0137, 0.9972, 0.486], ["O", 0.5503, 0.9253, 0.2107], ["Si", 0.3322, 0.594, 0.026], ["O", 0.9069, 0.5009, 0.3716], ["O", 0.4922, 0.5846, 0.8162], ["O", 0.7455, 0.3836, 0.2799], ["O", 0.7425, 0.7804, 0.4684], ["Si", 0.6996, 0.365, 0.7919], ["O", 0.1041, 0.7793, 0.0513], ["Si", 0.3893, 0.8051, 0.4668], ["Si", 0.8835, 0.7338, 0.9023], ["Si", 0.2293, 0.2639, 0.9185], ["O", 0.6853, 0.6671, 0.6401], ["O", 0.1039, 0.5986, 0.306], ["O", 0.112, 0.9088, 0.4566], ["O", 0.6341, 0.5823, 0.9784], ["O", 0.7669, 0.3674, 0.4963], ["Si", 0.1963, 0.9122, 0.348], ["Mg", 0.7907, 0.9878, 0.3212], ["O", 0.6557, 0.0232, 0.3842], ["Si", 0.0952, 0.6559, 0.9961], ["O", 0.9869, 0.2414, 0.7017], ["Si", 0.0395, 0.5782, 0.6436], ["O", 0.8964, 0.932, 0.4591], ["O", 0.3502, 0.2011, 0.4637], ["O", 0.7864, 0.3017, 0.8767], ["O", 0.5541, 0.9486, 0.9954], ["Si", 0.8108, 0.9357, 0.777], ["O", 0.0752, 0.2062, 0.2066], ["O", 0.4823, 0.8852, 0.4095], ["O", 0.6426, 0.7666, 0.0993], ["Si", 0.3233, 0.3476, 0.7114], ["Si", 0.4571, 0.1988, 0.5486], ["O", 0.8406, 0.1536, 0.0254], ["O", 0.8812, 0.0996, 0.2335], ["Mg", 0.2427, 0.5847, 0.7671], ["O", 0.2535, 0.0341, 0.349], ["O", 0.9639, 0.9611, 0.0841], ["O", 0.1986, 0.3026, 0.672], ["O", 0.2761, 0.5866, 0.1499], ["Si", 0.6972, 0.7967, 0.5946], ["Si", 0.7585, 0.4207, 0.1514], ["Si", 0.7117, 0.6554, 0.0645], ["Mg", 0.4629, 0.5651, 0.6081], ["Si", 0.0074, 0.5873, 0.4023], ["Si", 0.7978, 0.2831, 0.01], ["O", 0.3981, 0.7058, 0.9834], ["O", 0.5822, 0.866, 0.6137], ["O", 0.3226, 0.3385, 0.8505], ["O", 0.7945, 0.6772, 0.8209], ["Si", 0.5405, 0.9832, 0.334], ["O", 0.5862, 0.3943, 0.8648], ["O", 0.4176, 0.6834, 0.5084], ["Si", 0.1895, 0.2795, 0.1823], ["O", 0.2153, 0.6007, 0.9412], ["O", 0.6744, 0.2918, 0.6822], ["O", 0.7589, 0.4788, 0.7478], ["O", 0.8908, 0.8656, 0.866], ["O", 0.4595, 0.091, 0.31], ["Mg", 0.2334, 0.8172, 0.6909], ["O", 0.3342, 0.4791, 0.6805], ["O", 0.1635, 0.4068, 0.2217], ["O", 0.3415, 0.7195, 0.7651], ["O", 0.108, 0.3109, 0.8729], ["Si", 0.6439, 0.3512, 0.5592], ["O", 0.3619, 0.8827, 0.5886], ["O", 0.7428, 0.976, 0.1147], ["Si", 0.8602, 0.8041, 0.4025], ["O", 0.86, 0.0581, 0.7475], ["O", 0.7417, 0.5561, 0.154], ["O", 0.4245, 0.4942, 0.0028], ["O", 0.0293, 0.0403, 0.6129], ["O", 0.4747, 0.9748, 0.7737], ["O", 0.2122, 0.9248, 0.8026], ["O", 0.2914, 0.2286, 0.2536]]}, "structure_after_r2scan": {"lattice_angstrom": [[11.851, 0.085, 0.066], [0.085, 11.716, 0.012], [0.066, 0.012, 12.012]], "sites_fractional": [["O", 0.287, 0.8145, 0.3809], ["O", 0.1283, 0.6749, 0.6792], ["O", 0.5858, 0.4624, 0.5802], ["O", 0.48, 0.0694, 0.5759], ["Si", 0.4406, 0.7084, 0.8517], ["Si", 0.8619, 0.0401, 0.1054], ["Si", 0.8364, 0.3855, 0.3795], ["Si", 0.1488, 0.5358, 0.1921], ["O", 0.6836, 0.325, 0.0767], ["O", 0.0669, 0.5445, 0.5106], ["O", 0.2539, 0.1348, 0.8821], ["Si", 0.5575, 0.9284, 0.8641], ["O", 0.7927, 0.8609, 0.6715], ["O", 0.0605, 0.4681, 0.7192], ["Si", 0.0832, 0.3315, 0.7382], ["Si", 0.1739, 0.0225, 0.8801], ["Si", 0.7876, 0.6033, 0.7117], ["O", 0.0631, 0.5649, 0.0905], ["O", 0.9061, 0.613, 0.6439], ["Si", 0.4712, 0.9515, 0.6407], ["O", 0.8272, 0.8494, 0.2847], ["Si", 0.9788, 0.1749, 0.2929], ["O", 0.5459, 0.792, 0.8471], ["Si", 0.5394, 0.5022, 0.9182], ["O", 0.1433, 0.9106, 0.2277], ["O", 0.5762, 0.2537, 0.4991], ["Si", 0.3377, 0.1424, 0.3443], ["O", 0.9301, 0.2884, 0.3485], ["O", 0.8739, 0.3745, 0.086], ["O", 0.0162, 0.0982, 0.3975], ["O", 0.1666, 0.9896, 0.0135], ["O", 0.0096, 0.6789, 0.899], ["O", 0.8328, 0.7002, 0.0263], ["Si", 0.9836, 0.1056, 0.7245], ["O", 0.4207, 0.2686, 0.6587], ["O", 0.9523, 0.7143, 0.4218], ["O", 0.2253, 0.2813, 0.0487], ["O", 0.6819, 0.9694, 0.8308], ["O", 0.053, 0.0738, 0.8342], ["Si", 0.0996, 0.9097, 0.0995], ["Si", 0.6256, 0.9029, 0.0993], ["Si", 0.0109, 0.9955, 0.4873], ["O", 0.5613, 0.924, 0.2128], ["Si", 0.332, 0.5887, 0.0243], ["O", 0.9034, 0.5045, 0.3704], ["O", 0.4939, 0.5827, 0.8164], ["O", 0.7448, 0.3799, 0.2815], ["O", 0.7392, 0.7798, 0.4759], ["Si", 0.706, 0.3603, 0.7924], ["O", 0.1168, 0.7782, 0.0578], ["Si", 0.3933, 0.8056, 0.4677], ["Si", 0.883, 0.7355, 0.9061], ["Si", 0.2279, 0.2653, 0.9155], ["O", 0.6838, 0.6669, 0.6488], ["O", 0.1013, 0.5987, 0.302], ["O", 0.1076, 0.9039, 0.4535], ["O", 0.6384, 0.5754, 0.9738], ["O", 0.774, 0.3619, 0.4957], ["Si", 0.199, 0.916, 0.3513], ["Mg", 0.791, 0.0018, 0.3366], ["O", 0.6496, 0.035, 0.3866], ["Si", 0.0981, 0.6577, 0.9975], ["O", 0.9866, 0.2433, 0.7009], ["Si", 0.0396, 0.5809, 0.6382], ["O", 0.8909, 0.9336, 0.4673], ["O", 0.3588, 0.2135, 0.4572], ["O", 0.7922, 0.2996, 0.8794], ["O", 0.5478, 0.9518, 0.9966], ["Si", 0.8045, 0.9399, 0.7805], ["O", 0.0764, 0.1954, 0.2011], ["O", 0.488, 0.8832, 0.4099], ["O", 0.6387, 0.765, 0.0895], ["Si", 0.3232, 0.3484, 0.7108], ["Si", 0.4602, 0.2023, 0.5465], ["O", 0.8506, 0.1513, 0.0259], ["O", 0.8773, 0.1001, 0.2322], ["Mg", 0.2384, 0.5855, 0.7667], ["O", 0.2492, 0.0416, 0.3669], ["O", 0.969, 0.9556, 0.0915], ["O", 0.2001, 0.3, 0.6727], ["O", 0.2741, 0.5797, 0.1468], ["Si", 0.6954, 0.797, 0.6015], ["Si", 0.7557, 0.4164, 0.1534], ["Si", 0.7097, 0.6507, 0.0617], ["Mg", 0.4658, 0.5633, 0.6103], ["Si", 0.0054, 0.5892, 0.3991], ["Si", 0.802, 0.2808, 0.0114], ["O", 0.3958, 0.7032, 0.9826], ["O", 0.5792, 0.8676, 0.6184], ["O", 0.3214, 0.341, 0.8484], ["O", 0.8001, 0.6751, 0.8235], ["Si", 0.5418, 0.9833, 0.3331], ["O", 0.5892, 0.3878, 0.862], ["O", 0.4219, 0.6822, 0.5098], ["Si", 0.187, 0.2749, 0.1774], ["O", 0.2158, 0.5965, 0.9404], ["O", 0.6855, 0.2857, 0.6832], ["O", 0.7654, 0.4756, 0.7494], ["O", 0.8808, 0.8704, 0.873], ["O", 0.4526, 0.085, 0.3027], ["Mg", 0.2318, 0.8166, 0.6888], ["O", 0.333, 0.4811, 0.6788], ["O", 0.1543, 0.4021, 0.2184], ["O", 0.3401, 0.7185, 0.7657], ["O", 0.1062, 0.3144, 0.8708], ["Si", 0.6526, 0.3474, 0.5628], ["O", 0.3607, 0.8832, 0.5881], ["O", 0.7452, 0.9723, 0.0994], ["Si", 0.8533, 0.8077, 0.4058], ["O", 0.8576, 0.0608, 0.7471], ["O", 0.7325, 0.553, 0.1554], ["O", 0.4272, 0.4889, 0.0012], ["O", 0.0291, 0.0399, 0.6121], ["O", 0.4667, 0.9792, 0.7747], ["O", 0.2116, 0.9218, 0.8029], ["O", 0.2892, 0.2275, 0.2504]]}, "run_times": ["r²SCAN and HSE06 on the channel's crystal in our DFT code (8 atoms): 26 s on 16 vCPUs (Intel Xeon).", "melt, quench and vibrations of the glass with PET-MAD, 6 runs (116 atoms): 1,085 to 1,237 s each on 4 vCPUs (Intel Xeon).", "r²SCAN relaxation of the glass in our DFT code, 6 runs (116 atoms): 180 to 485 s each on 16 vCPUs (AMD EPYC, Intel Xeon).", "levels of the glass in our DFT code, once with HSE06 and twice with dielectric-dependent PBE0, 6 runs (116 atoms): 208 to 313 s each on 16 vCPUs (AMD EPYC).", "melt and quench of the insulator on the channel with PET-MAD, 10 runs (232 atoms): 788 to 1,539 s each on 16 vCPUs (AMD EPYC).", "r²SCAN relaxation of the stack in our DFT code, 10 runs (232 atoms): 114 to 284 s each on 16 vCPUs (AMD EPYC, Intel Xeon)."]}